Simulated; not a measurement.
{"formula": "CuNb2Se4", "space_group": "P3m1", "property": "one free layer's structure and bands, and the energy to peel it off the crystal", "method": {"name": "r²SCAN+rVV10", "program": "dft", "known_error": "In our tests its exfoliation energies lay within the wide scatter of measurements for three crystals and 35% under the one measurement for a fourth, and of gapless layers only graphene has been compared, whose work function it put 0.3 eV too low."}, "notes": ["The layer is polar, so its work functions are for its lower face and then its upper one, by the heights in its structure.", "The layer's values leave out spin–orbit coupling.", "The shortest contact between the crystal's layers is Se–Se.", "The layer was relaxed with about 14 Å of vacuum between its images, keeping its symmetry, and wasn't tested for distortions or unstable vibrations. Its cell is converged to about 0.3% by its stress, with any steps made between relaxations in fixed cells.", "The space group and the ground state are the bulk crystal's, as are the sizes of the errors in the later notes, though their warnings about the method hold for the layer too."], "caution": "Some of these results are doubtful; see the notes after them.", "values": {"exfoliation_energy_meV_per_Å2": 25.0, "exfoliation_energy_meV_per_atom": 38, "exfoliation_energy_from_a_better_stacking_meV_per_Å2": 26.7, "layer_band_gap_eV": 0.0, "layer_states_at_fermi_level_per_eV_per_atom": 0.42, "layer_work_function_eV": [5.57, 5.69], "layer_step_in_vacuum_level_eV": 0.12, "layer_magnetic_order": "none", "layer_thickness_between_outermost_nuclei_Å": 10.16, "layer_strain_when_freed_percent": 0.0, "layer_spacing_in_the_crystal_Å": 13.3, "shortest_contact_between_layers_Å": 3.74}, "structure": {"free_layer": {"layer_group_in_its_standard_setting": "p3m1", "cell": {"a": 3.511, "b": 3.511, "gamma": 120.0}, "columns": ["element", "x", "y", "height_Å"], "atoms": [["Cu", 0.3333, 0.6667, 0.48], ["Nb", 0.0, 0.0, -3.465], ["Nb", 0.3333, 0.6667, 3.452], ["Se", 0.3333, 0.6667, -5.08], ["Se", 0.3333, 0.6667, -1.821], ["Se", 0.0, 0.0, 1.77], ["Se", 0.0, 0.0, 5.08]], "relaxed_in": "r²SCAN+rVV10"}, "bulk_crystal": {"cell": {"a": 3.511, "c": 13.301}, "sites": [["Cu", "1a", 0, 0, 0], ["Nb", "1a", 0, 0, 0.2233], ["Nb", "1b", "1/3", "2/3", 0.7034], ["Se", "1a", 0, 0, 0.5821], ["Se", "1a", 0, 0, 0.8271], ["Se", "1b", "1/3", "2/3", 0.097], ["Se", "1b", "1/3", "2/3", 0.3457]], "relaxed_in": "r²SCAN+rVV10", "starting_structure": "a calculated one from the Materials Project"}}, "ground_state": {"method": "r²SCAN+rVV10", "program": "dft", "energy_above_hull_meV_per_atom": 34, "magnetic_order": "none"}, "notes_on_the_results": {"notes": ["By an estimate from runs of rigid layers, the crystal would gain 1.7 meV/Å² by sliding its layers to another stacking.", "The remaining notes are on the crystal's structure and ground state.", "The crystal lies 34 meV per atom above another structure of this formula, one from our own calculations in space group Pmm2."]}, "run_times": {"this_property": ["r²SCAN+rVV10 single point, 7 runs (7 atoms): from 11 s to 32 s (both of those: 1,280 k-points) on 16 vCPUs (AMD EPYC), summing to 2.2 min.", "r²SCAN+rVV10 single point, 2 runs (7 atoms, 256 k-points, cell with vacuum): 14 to 22 s each on 4 vCPUs (AMD EPYC).", "r²SCAN+rVV10 relaxation in a fixed cell, 2 runs (7 atoms, 256 k-points, cell with vacuum, 4 steps): 10 to 11 s each on 16 vCPUs (AMD EPYC).", "r²SCAN+rVV10 single point with band energies (7 atoms, 256 k-points, bands at 107 k-points, cell with vacuum): 13 s on 16 vCPUs (AMD EPYC).", "Together these used 47 vCPU-minutes."]}}